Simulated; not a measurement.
{"formula": "Ni2ZnIn2", "space_group": "Immm", "property": "orbital make-up of the electronic states", "method": {"name": "r²SCAN, with Löwdin's projections of the states", "program": "our DFT code", "known_error": "In our tests on 61 crystals, our DFT code and VASP agreed within 0.05 eV on a centre and 1 point on a share nine times in ten, but another choice of orbitals often changes a share by 10 to 60% of itself, and typically moves a centre by 0.1 eV, or by 0.3 for an early metal's d and 0.7 for a metal's p."}, "notes": ["Our DFT code projects the states on free atoms' orbitals, made orthogonal by Löwdin's method, and our own script averages over energy, so counts and shares are approximate.", "A shell's centre is the mean energy of the middle 80% of its filled states, over all its element's atoms, and its marks are the means around their 10% and 90% points. Its count includes its share of the bonds, so a formally empty shell has one too.", "In our tests against measurement (in arXiv:1505.05245 and arXiv:2007.11150), r²SCAN put the d states of Zn and Cd 1.6 to 3.2 eV too high.", "Energies are from the Fermi level, and states are counted down to −12 eV, or −17 for Zn 3d, In 5s and In 5p. A shell may have gaps between its marks, so its centre is a mean and needn't be a level. Weight in a distant band can pull a mark far out, and the centre too.", "Densities of states are of both spins, and are converged to about 5%, except beside narrow peaks and in dips. Those at the Fermi level are averaged over about 0.1 eV, so beside a steep edge they take in its tail.", "The rest of the states lies in shells that aren't named, such as most elements' outer s, or in no orbital, as between the atoms. Most metals' empty p shells aren't projected on, so their neighbours' counts and shares take in part of that weight.", "These states are calculated without spin–orbit coupling, which would split In 5p."], "structure": {"cell": {"a": 3.93, "b": 5.19, "c": 7.674}, "sites": [["Ni", "4g", 0, 0.2632, 0], ["Zn", "2b", 0, 0.5, 0.5], ["In", "4i", 0, 0, 0.3019]], "relaxed_in": "r²SCAN", "starting_structure": "a calculated one from the Alexandria database"}, "values": {"filled_shells": {"Ni 3d": {"electrons_per_atom": 9.0, "centre_eV": -1.86, "lower_mark_eV": -3.1, "upper_mark_eV": -0.9}, "Zn 3d": {"electrons_per_atom": 10.0, "centre_eV": -7.52, "lower_mark_eV": -7.7, "upper_mark_eV": -7.1}, "In 5s": {"electrons_per_atom": 1.2, "centre_eV": -5.85, "lower_mark_eV": -9.2, "upper_mark_eV": -2.0}, "In 5p": {"electrons_per_atom": 2.4, "centre_eV": -3.79, "lower_mark_eV": -8.0, "upper_mark_eV": -0.8}}, "states_at_the_fermi_level_per_eV_per_atom": 0.45, "mean_states_per_eV_per_atom_in_ranges_from_the_fermi_level": {"−1.5 to 0 eV": 0.86, "−0.3 to 0 eV": 0.44, "0 to 0.3 eV": 0.46, "0 to 1.5 eV": 0.31}, "shares_at_the_fermi_level_percent": {"Ni 3d": 48, "In 5p": 32, "In 5s": 7, "Zn 3d": 1, "the rest": 11}, "states_at_the_fermi_level_per_eV_per_atom_of_its_element": {"Ni 3d": 0.54, "Zn 3d": 0.013, "In 5s": 0.084, "In 5p": 0.36}}, "ground_state": {"method": "r²SCAN", "program": "our DFT code", "energy_above_hull_meV_per_atom": 65, "magnetic_order": "none"}, "notes_on_the_results": {"notes": ["Within 1.5 eV of the Fermi level the density of states, per eV and atom and averaged over about 0.1 eV, is highest (2.35) at the lower end of that range. Within 1.5 eV of the Fermi level it is lowest (0.23) at +1.10 eV."]}, "run_times": {"this_property": ["Our DFT code, r²SCAN single point with density of states (5 atoms, 11×11×11 k-mesh, 21×21×21 k-mesh for the density of states): 27 s on 16 vCPUs (AMD EPYC)."]}}